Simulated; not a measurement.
{"material": "amorphous Hf₇₆Ti₁₃La₁₁ oxide", "nominal_atomic_percent": {"Hf": 25.81, "La": 3.74, "O": 66.04, "Ti": 4.41}, "how_its_cells_were_made": "The learned potential PET-MAD-S 1.6 cooled 6 melts of about 101 atoms (starting temperature 4000 to 4500 K) at 88 to 99 K/ps, with its pressure corrected to DFT's, to 45% of their starting temperature, and then to 300 K in a few ps. VASP, in r²SCAN+rVV10 without spin, then relaxed each glass's atoms and volume at 0 K. Springs kept the hot anions from pairing. So fast a quench leaves more disorder than a real glass has, and the composition may really crystallise or unmix.", "cell": "Number 5 of 6. One cell's values scatter about the glass's.", "atoms_in_the_cell": {"Hf": 26, "La": 4, "O": 68, "Ti": 5}, "structure": {"method": "A learned potential's quench, last relaxed in r²SCAN+rVV10 by our DFT code.", "cubic_cell_side_angstrom": 10.897, "positions_angstrom": {"Hf": [[6.38, 1.12, 9.43], [1.78, 5.77, 10.66], [10.59, 8.1, 10.03], [1.78, 9.17, 1.33], [5.72, 3.0, 3.49], [6.96, 8.55, 2.91], [1.25, 1.93, 7.97], [9.04, 7.84, 7.32], [0.67, 3.32, 4.68], [2.87, 1.22, 3.95], [9.21, 10.66, 0.89], [5.07, 7.35, 0.65], [4.53, 0.2, 1.51], [8.94, 0.01, 7.32], [8.94, 6.13, 4.48], [4.06, 6.85, 8.44], [3.18, 5.0, 3.04], [9.29, 2.8, 9.79], [3.75, 8.57, 4.01], [9.0, 3.27, 2.73], [0.22, 5.28, 7.9], [5.67, 3.72, 0.4], [4.75, 0.78, 6.67], [1.32, 8.77, 7.01], [2.84, 10.35, 9.31], [6.3, 9.02, 6.07]], "La": [[1.12, 2.34, 0.78], [10.65, 10.03, 4.19], [8.03, 3.5, 6.59], [8.49, 5.97, 0.81]], "O": [[3.01, 10.25, 3.02], [0.85, 3.68, 6.71], [0.25, 10.38, 1.81], [10.27, 9.37, 6.48], [2.94, 8.45, 8.2], [2.23, 5.55, 8.64], [4.34, 9.92, 5.67], [3.53, 9.73, 0.3], [8.49, 7.22, 9.33], [10.86, 2.52, 2.92], [5.64, 7.92, 9.51], [7.36, 10.54, 10.47], [7.36, 9.02, 7.82], [10.76, 5.91, 9.97], [2.16, 1.25, 9.74], [6.14, 5.64, 0.22], [7.04, 3.76, 2.06], [5.06, 9.02, 2.22], [3.2, 2.26, 7.29], [5.64, 7.72, 4.43], [5.87, 1.04, 2.75], [10.37, 1.34, 7.39], [4.57, 1.76, 4.9], [9.52, 5.23, 2.72], [1.19, 1.22, 4.96], [4.59, 5.17, 7.16], [9.55, 3.97, 4.81], [10.08, 1.13, 10.64], [0.07, 7.53, 8.12], [4.47, 3.61, 2.02], [7.19, 2.91, 10.22], [4.77, 4.54, 4.41], [9.27, 4.19, 8.32], [4.31, 3.95, 9.74], [2.08, 7.89, 2.88], [6.6, 10.05, 4.29], [5.18, 1.5, 0.11], [1.86, 8.91, 5.13], [1.15, 9.51, 10.18], [0.52, 3.28, 9.38], [9.29, 8.67, 0.48], [8.16, 1.51, 8.47], [9.47, 3.65, 0.69], [3.0, 1.41, 1.88], [6.65, 0.2, 6.72], [1.0, 7.43, 0.64], [9.53, 6.0, 6.57], [8.56, 1.25, 2.19], [1.82, 10.72, 7.56], [7.02, 5.4, 5.43], [7.69, 6.77, 3.0], [3.38, 6.61, 4.65], [3.47, 6.87, 10.42], [2.53, 3.15, 3.83], [7.5, 2.45, 4.31], [4.26, 6.42, 2.14], [8.55, 9.83, 2.79], [6.97, 8.12, 0.81], [5.21, 7.47, 6.84], [8.88, 0.37, 5.18], [2.05, 4.55, 1.26], [4.7, 0.1, 8.65], [10.45, 7.5, 4.22], [1.31, 6.67, 6.33], [8.04, 8.0, 5.52], [1.22, 5.2, 3.94], [9.45, 9.57, 8.87], [5.75, 2.52, 7.71]], "Ti": [[7.4, 8.65, 9.8], [4.27, 3.59, 8.01], [1.3, 6.94, 4.55], [7.66, 0.56, 3.76], [5.28, 6.04, 5.44]]}}, "density": {"method": "The volume that VASP's r²SCAN+rVV10 gave after the learned potential's quench.", "known_error": "It was 4% from the measured density (root mean square) in 45 oxide glasses and dense films.", "g_per_cm3": 8.37}, "thermal_conductivity": {"method": "Calculated by the harmonic theory of Allen and Feldman, in r²SCAN+rVV10 without spin, by our plane-wave PAW DFT code. That relaxed the cell's atoms again at its volume, to 0.003 eV/Å, and found its force constants by perturbation theory, at 500 eV and Γ. They were interpolated to 4×4×4 wavevectors, with the long-ranged forces of the Born charges. A mode's diffusivity sums its couplings to the others by the heat flux, and we gave that sum's delta function a Gaussian's standard deviation of 1.1 meV, which is four spacings of the lower half of the modes. The modes have Bose–Einstein statistics, and the structure is frozen at every temperature. Anharmonicity, the long free paths of sound waves, any electrons' heat and a film's interfaces are left out.", "known_error": "It usually reads low, and it failed its check on films. For about 55 bulk oxide glasses at room temperature, it gave a median 0.8 of the measured value, and 0.65 to 1.1 for eight in ten. About a quarter of those were measured as diffusivities, which we multiplied by our own heat capacities. For 19 oxide and nitride films the median was 0.8 too, but that range was 0.5 to 1.6, and it predicted the changes between one laboratory's films no better than assuming none. In–Zn and In–Ga–Zn oxides read 0.45 to 0.75, and no oxide of Hf or Zr could be checked. Other temperatures are nearly unchecked, and the cold values can be much lower still, as Si₃N₄'s was at 100 K.", "at_300_k_w_per_m_k": 0.839, "along_x_y_and_z_at_300_k_w_per_m_k": [0.854, 0.809, 0.854], "by_temperature_w_per_m_k": {"100 K": 0.406, "150 K": 0.563, "200 K": 0.685, "250 K": 0.774, "300 K": 0.839, "400 K": 0.92, "500 K": 0.965, "600 K": 0.993}}, "dielectric_response": {"method": "Perturbation theory in r²SCAN+rVV10 by our DFT code, on a shifted 2×2×2 mesh, with the ions' part from the harmonic modes at Γ. One soft mode can dominate that part in a cell.", "known_error": "These weren't themselves checked against measurements. In 356 oxide cells both constants were a median 2% above those of a method in VASP, whose static constant erred by about 25% against measured oxides. That one was 1.6 to 1.8 times too high for five of nine films with much La or Zr, and only 0.4 to 0.6 of the four highest measured constants, those of Nb₂O₅, SrTa₂O₆, LaLuO₃ and a bismuth borate.", "electronic_dielectric_constant": 4.54, "static_dielectric_constant": 23.5, "mean_born_charges_e": {"Hf": 5.02, "La": 4.36, "O": -2.53, "Ti": 4.85}}, "run_times": ["r²SCAN+rVV10 relaxation, perturbation theory with a field and Allen–Feldman sums in our DFT code (103 atoms): 935 s on 16 vCPUs (AMD EPYC)."]}